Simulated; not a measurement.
{"material": "amorphous SiO₂/largely crystalline HfO₂ with an oxide layer of 50% Ag and 50% Y, at 10.9×10¹⁴ cations/cm²", "family": "thinner and thicker dipole layers between amorphous silica and largely crystalline hafnia", "design": {"dopant": "Ag", "codopant": "Y", "share": 50, "cations": 12}, "added_cations_1e14_per_cm2": {"Ag": 5.44, "Y": 5.44}, "method": "Learned potentials made this structure. NEP89 quenched the two films, and PET-MAD relaxed them, and then, with every mass set to 25 u, melted the middle of the stack at 5000 K, held it at 3200 K for 4.5 ps, cooled it to 1400 K in 9 ps and then to 100 K, and relaxed it. r²SCAN at 500 eV (PAW, Γ point, dipole correction) then relaxed it for up to 12 steps, towards 0.12 eV/Å. Atoms tagged 0 stayed where the potentials put them, and those tagged 2 moved as one body. The undoped stacks' and crystalline oxides' values were calculated beforehand in the DFT code, with the same PAW files. A threshold shift is the vacuum step of a blank, which is the same stack with a layer of HfO₂, less this stack's. The blank's layer has as many cations as this one. What HSE06 adds to the blank is taken from a blank with eight. No cell was tested for whether bonds still join the silica to the hafnia.", "check_against_measurements": "At this dose the method failed its check. With La, Al and Y, mean shifts from the blank were 0.37 V off, where predicting no shift gives 0.29, though the three came out in the measured order. From the stack with no layer, which wasn't the check's zero, they were 0.20 V off. The measured values were interpolated or scaled from other doses, and the other elements and quantities are unchecked at this one. No measured shift was compared for Ag. Measured with Y alone, in other stacks: −0.14 V for 0.1 nm of its oxide, and −0.22 V for 0.7 nm (Zheng et al., IEEE Transactions on Electron Devices, 2022).", "limits": "There is no silicon channel, gate metal or fixed charge, and the layer was put at the interface by hand. The potentials have no explicit long-range electrostatics. PET-MAD's energies favour large dipoles more than r²SCAN's do, so it probably exaggerates differences between layers. The slab's free faces can set its gap. The melt's height is fixed by an assumed volume for each oxide, which the added thickness mostly repeats.", "note": "This is one small glass. Its step scatters from glass to glass by 0.6 to 1.2 V, depending on the layer, so only the mean of many is a prediction. A state's shares are as the DFT code divides it among the atoms, and another division would give other shares.", "zero_of_the_shifts": "The blank only adds HfO₂ to HfO₂, which should shift nothing, yet its vacuum step lies 0.41 ± 0.05 V from that of the stack with no layer, for an unknown cause. So the zero of these shifts is unsure by about that much, and those from the blank were mostly more negative than the measured ones.", "threshold_shift_of_all_cells_V": {"mean": -1.019, "standard_error": 0.088, "cells": 117, "mean_from_the_stack_with_no_layer": -0.579}, "r2SCAN": {"vacuum_step_hafnia_less_silica_eV": -1.297, "slab_gap_eV": 2.818, "highest_filled_state_shares": {"O": 0.47, "Si": 0.0, "Hf": 0.03, "Y": 0.0, "Ag": 0.5}, "lowest_empty_state_shares": {"O": 0.44, "Si": 0.02, "Hf": 0.06, "Y": 0.07, "Ag": 0.42}, "threshold_shift_V": -0.558, "largest_force_left_eV_per_angstrom": 0.118, "dopants": {"Ag": {"effective_coordination_number": 3.73, "oxygen_bond_angstrom": 2.327, "share_of_its_oxygens_on_Si": 0.5, "share_of_its_oxygens_on_Hf": 0.55}, "Y": {"effective_coordination_number": 4.95, "oxygen_bond_angstrom": 2.225, "share_of_its_oxygens_on_Si": 0.48, "share_of_its_oxygens_on_Hf": 0.48}}, "Si_O_Si_bridges": 40, "oxygens_on_one_Si": 16, "O_O_bonds": 0}, "structure_from_the_learned_potentials": {"cell_angstrom": [10.5, 10.5, 30.0], "elements": "O O Si O O Si O Si Si O O O Si O O O O O O O O O O Si O O O O O Si Si O Si Si O O O O Si O O O O Si Si O Si Si Si O O Si Si O Si O O O Si O O O Si O Si O O Si O O O Si O O Hf O O O Hf O Hf O O O O O O Hf O O Hf O O O O O Hf O Hf O Hf O Hf O Hf Hf O Hf Hf Hf O Hf O O Hf O O Hf O Hf O Hf O O O O O O O O Hf Hf O Hf O O O O Hf O Hf O O O Y Y Y O Ag Ag O O O O Ag O Ag O Y O O Ag Ag Y O O Y O", "tags": "101110010000011110111100011001100101111000100010100000101101001000011010121221211211122112111121122211222212222121212122112212211112111222211212111111111111111111111111", "positions_angstrom": [[6.449, 6.62, 10.864], [4.267, 9.809, 8.789], [2.667, 1.332, 11.85], [9.544, 7.878, 13.906], [1.131, 1.085, 12.391], [1.011, 0.326, 6.742], [6.202, 9.382, 6.869], [7.506, 10.476, 12.014], [4.406, 6.244, 7.211], [1.91, 1.123, 5.64], [3.037, 5.492, 7.601], [6.726, 3.792, 5.181], [10.164, 8.204, 6.629], [1.216, 6.619, 9.842], [9.034, 0.239, 12.447], [0.394, 3.951, 14.221], [8.725, 3.121, 11.574], [7.624, 4.59, 7.599], [2.373, 9.147, 10.44], [6.494, 0.021, 13.265], [3.225, 2.698, 12.429], [2.659, 1.192, 10.154], [8.337, 10.475, 7.859], [10.288, 6.881, 9.171], [7.386, 8.302, 8.908], [1.952, 4.119, 9.388], [7.493, 8.976, 11.379], [5.408, 3.419, 7.463], [9.9, 5.67, 8.165], [3.229, 9.024, 11.847], [6.131, 9.9, 14.727], [10.489, 1.35, 7.447], [3.357, 1.663, 6.167], [2.177, 5.438, 10.399], [8.288, 2.269, 6.528], [1.552, 5.052, 11.823], [3.728, 5.898, 10.478], [4.758, 5.694, 12.845], [7.577, 7.717, 10.395], [9.252, 4.658, 5.677], [2.946, 2.609, 7.448], [0.332, 9.541, 6.016], [7.296, 8.786, 15.051], [2.288, 4.052, 7.777], [7.985, 3.82, 6.209], [8.599, 2.178, 9.163], [7.688, 2.564, 10.474], [4.647, 9.438, 7.248], [2.785, 10.277, 9.336], [0.233, 6.815, 5.994], [1.908, 10.267, 7.966], [6.268, 4.406, 8.452], [8.918, 1.454, 7.766], [4.84, 5.424, 5.845], [1.967, 2.376, 17.694], [10.433, 8.205, 8.243], [9.468, 8.414, 16.547], [6.588, 3.667, 9.871], [7.622, 9.087, 7.523], [9.11, 7.048, 10.327], [4.16, 0.255, 6.395], [5.475, 5.844, 8.419], [8.633, 7.924, 15.25], [4.175, 7.852, 7.001], [10.364, 5.351, 6.633], [8.543, 8.26, 6.47], [1.026, 4.237, 6.776], [4.897, 6.53, 11.475], [2.266, 8.413, 12.998], [4.233, 2.712, 5.251], [7.006, 1.169, 10.981], [5.255, 3.833, 5.866], [8.054, 0.402, 20.476], [6.775, 0.777, 24.758], [6.91, 2.389, 20.617], [6.778, 4.277, 24.768], [1.524, 0.775, 24.759], [5.612, 6.412, 18.952], [2.819, 9.518, 24.39], [0.435, 0.84, 21.156], [6.79, 9.352, 20.692], [9.545, 2.525, 22.999], [5.584, 0.802, 21.142], [2.946, 0.84, 20.893], [8.79, 2.716, 20.046], [9.216, 7.777, 24.811], [6.823, 6.024, 22.807], [3.077, 8.113, 15.026], [6.061, 4.214, 21.066], [6.82, 9.527, 22.801], [6.782, 6.181, 20.633], [4.757, 9.037, 14.649], [6.01, 2.011, 18.847], [2.988, 7.876, 20.708], [6.824, 2.534, 22.805], [2.59, 6.169, 14.911], [9.706, 4.297, 19.082], [1.572, 6.021, 22.807], [2.822, 2.521, 24.393], [6.776, 7.778, 24.76], [1.899, 6.082, 20.795], [7.953, 7.892, 20.282], [8.071, 9.524, 24.385], [4.292, 9.52, 22.999], [0.158, 0.775, 23.285], [8.072, 2.523, 24.389], [0.338, 9.762, 19.014], [8.072, 6.024, 24.392], [2.82, 6.019, 24.394], [0.157, 7.774, 23.286], [3.965, 7.771, 24.817], [4.377, 0.677, 19.439], [3.97, 4.27, 24.819], [3.21, 2.298, 18.784], [5.406, 7.772, 23.289], [0.53, 7.703, 21.1], [4.294, 6.022, 23.006], [9.693, 0.902, 19.532], [1.523, 7.771, 24.762], [0.16, 4.274, 23.289], [3.037, 9.696, 18.967], [1.69, 9.519, 20.58], [9.216, 0.772, 24.81], [9.543, 9.525, 22.994], [2.798, 6.076, 18.994], [3.964, 0.766, 24.812], [1.574, 2.531, 22.806], [5.536, 9.456, 19.101], [0.466, 4.413, 20.914], [8.414, 5.447, 19.868], [4.066, 7.866, 18.938], [5.411, 4.274, 23.293], [8.077, 6.357, 15.483], [1.964, 2.664, 20.746], [3.022, 4.272, 20.985], [4.296, 2.524, 23.006], [1.57, 9.522, 22.803], [9.219, 4.272, 24.813], [5.405, 0.772, 23.287], [0.087, 5.472, 17.622], [0.155, 10.159, 16.649], [1.527, 4.274, 24.767], [9.119, 0.758, 17.604], [9.544, 6.024, 23.003], [0.323, 9.637, 13.386], [2.135, 5.735, 17.009], [9.418, 4.577, 15.758], [3.603, 0.046, 12.267], [6.359, 6.051, 14.158], [10.354, 6.189, 12.766], [8.546, 3.724, 17.553], [1.616, 1.008, 17.002], [3.472, 7.656, 17.008], [0.756, 2.62, 18.899], [4.575, 4.273, 19.142], [6.118, 0.531, 15.849], [6.873, 6.341, 17.279], [2.256, 3.606, 16.713], [2.518, 4.347, 13.602], [8.28, 2.919, 14.991], [10.083, 0.471, 14.95], [0.314, 2.791, 10.498], [9.689, 7.538, 18.852], [9.653, 2.201, 13.461], [5.556, 7.761, 21.242], [4.531, 8.111, 11.641], [7.466, 1.9, 16.771], [1.447, 9.119, 15.427]]}, "structure_after_r2SCAN": {"cell_angstrom": [10.5, 10.5, 30.0], "elements": "O O Si O O Si O Si Si O O O Si O O O O O O O O O O Si O O O O O Si Si O Si Si O O O O Si O O O O Si Si O Si Si Si O O Si Si O Si O O O Si O O O Si O Si O O Si O O O Si O O Hf O O O Hf O Hf O O O O O O Hf O O Hf O O O O O Hf O Hf O Hf O Hf O Hf Hf O Hf Hf Hf O Hf O O Hf O O Hf O Hf O Hf O O O O O O O O Hf Hf O Hf O O O O Hf O Hf O O O Y Y Y O Ag Ag O O O O Ag O Ag O Y O O Ag Ag Y O O Y O", "tags": "101110010000011110111100011001100101111000100010100000101101001000011010121221211211122112111121122211222212222121212122112212211112111222211212111111111111111111111111", "positions_angstrom": [[6.471, 6.608, 10.844], [4.267, 9.809, 8.789], [2.736, 1.358, 11.802], [9.596, 7.944, 13.796], [1.188, 1.149, 12.319], [1.011, 0.326, 6.742], [6.202, 9.382, 6.869], [7.547, 10.49, 11.966], [4.406, 6.244, 7.211], [1.91, 1.123, 5.64], [3.037, 5.492, 7.601], [6.726, 3.792, 5.181], [10.164, 8.204, 6.629], [1.211, 6.602, 9.855], [9.092, 0.263, 12.33], [0.449, 3.935, 14.164], [8.708, 3.142, 11.558], [7.624, 4.59, 7.599], [2.358, 9.168, 10.413], [6.582, 0.087, 13.251], [3.336, 2.703, 12.382], [2.708, 1.217, 10.115], [8.337, 10.475, 7.859], [10.288, 6.881, 9.171], [7.386, 8.302, 8.908], [1.957, 4.113, 9.387], [7.493, 8.971, 11.381], [5.408, 3.419, 7.463], [9.9, 5.67, 8.165], [3.257, 9.024, 11.787], [6.19, 9.925, 14.684], [10.489, 1.35, 7.447], [3.357, 1.663, 6.167], [2.188, 5.424, 10.402], [8.288, 2.269, 6.528], [1.611, 5.022, 11.839], [3.74, 5.885, 10.462], [4.807, 5.705, 12.819], [7.59, 7.718, 10.39], [9.252, 4.658, 5.677], [2.946, 2.609, 7.448], [0.332, 9.541, 6.016], [7.338, 8.792, 14.99], [2.288, 4.052, 7.777], [7.985, 3.82, 6.209], [8.599, 2.178, 9.163], [7.68, 2.572, 10.463], [4.647, 9.438, 7.248], [2.795, 10.295, 9.319], [0.233, 6.815, 5.994], [1.908, 10.267, 7.966], [6.268, 4.406, 8.452], [8.918, 1.454, 7.766], [4.84, 5.424, 5.845], [2.11, 2.413, 17.526], [10.433, 8.205, 8.243], [9.543, 8.464, 16.438], [6.578, 3.669, 9.868], [7.622, 9.087, 7.523], [9.116, 7.055, 10.32], [4.16, 0.255, 6.395], [5.475, 5.844, 8.419], [8.701, 7.965, 15.15], [4.175, 7.852, 7.001], [10.364, 5.351, 6.633], [8.543, 8.26, 6.47], [1.026, 4.237, 6.776], [4.918, 6.526, 11.438], [2.298, 8.4, 12.926], [4.233, 2.712, 5.251], [7.005, 1.165, 10.941], [5.255, 3.833, 5.866], [8.211, 0.458, 20.336], [6.959, 0.826, 24.614], [7.071, 2.44, 20.487], [6.962, 4.325, 24.623], [1.708, 0.823, 24.614], [5.778, 6.466, 18.814], [3.003, 9.566, 24.245], [0.608, 0.884, 21.009], [6.952, 9.402, 20.549], [9.729, 2.573, 22.854], [5.748, 0.852, 20.996], [3.122, 0.893, 20.75], [8.956, 2.774, 19.958], [9.4, 7.825, 24.666], [7.007, 6.072, 22.662], [3.139, 8.142, 14.926], [6.217, 4.265, 20.922], [7.004, 9.575, 22.656], [6.947, 6.229, 20.498], [4.812, 9.079, 14.547], [6.162, 2.073, 18.714], [3.156, 7.916, 20.566], [7.008, 2.582, 22.66], [2.659, 6.193, 14.814], [9.856, 4.346, 18.972], [1.756, 6.069, 22.662], [3.006, 2.569, 24.248], [6.96, 7.826, 24.615], [2.082, 6.122, 20.654], [8.124, 7.947, 20.175], [8.255, 9.572, 24.24], [4.476, 9.568, 22.854], [0.342, 0.823, 23.14], [8.256, 2.571, 24.244], [0.485, 9.825, 18.863], [8.256, 6.072, 24.247], [3.004, 6.067, 24.249], [0.341, 7.822, 23.141], [4.149, 7.819, 24.672], [4.532, 0.715, 19.295], [4.154, 4.318, 24.674], [3.364, 2.316, 18.598], [5.59, 7.82, 23.144], [0.705, 7.758, 20.954], [4.478, 6.07, 22.861], [9.846, 0.97, 19.405], [1.708, 7.819, 24.617], [0.345, 4.323, 23.144], [3.184, 9.738, 18.831], [1.84, 9.563, 20.43], [9.4, 0.82, 24.665], [9.727, 9.573, 22.848], [3.003, 6.09, 18.867], [4.148, 0.814, 24.667], [1.758, 2.579, 22.661], [5.692, 9.498, 18.96], [0.637, 4.447, 20.777], [8.595, 5.524, 19.754], [4.224, 7.916, 18.807], [5.595, 4.322, 23.148], [8.182, 6.386, 15.365], [2.132, 2.711, 20.599], [3.189, 4.307, 20.842], [4.481, 2.572, 22.86], [1.754, 9.57, 22.658], [9.404, 4.32, 24.668], [5.59, 0.82, 23.142], [0.223, 5.492, 17.494], [0.248, 10.206, 16.538], [1.711, 4.322, 24.622], [9.245, 0.836, 17.49], [9.728, 6.072, 22.858], [0.38, 9.687, 13.274], [2.27, 5.765, 16.908], [9.507, 4.607, 15.678], [3.634, 0.042, 12.216], [6.435, 6.028, 14.093], [10.534, 6.225, 12.856], [8.655, 3.756, 17.48], [1.731, 1.058, 16.817], [3.583, 7.703, 16.889], [0.917, 2.674, 18.737], [4.792, 4.276, 18.885], [6.169, 0.533, 15.832], [6.95, 6.347, 17.111], [2.408, 3.638, 16.53], [2.579, 4.284, 13.626], [8.322, 2.978, 14.912], [10.124, 0.491, 14.842], [0.322, 2.753, 10.474], [9.826, 7.596, 18.695], [9.672, 2.229, 13.398], [5.723, 7.81, 21.095], [4.553, 8.11, 11.568], [7.546, 1.94, 16.68], [1.519, 9.154, 15.325]]}, "run_times": ["melt and quench of 2 cells with the learned potential PET-MAD, 64 runs (168 atoms): 2,908 to 5,626 s each on 4 vCPUs (AMD EPYC, Intel Xeon).", "r²SCAN relaxation, 120 runs (168 atoms): 112 to 866 s each on 16 vCPUs (AMD EPYC, Intel Xeon).", "HSE06 single point, 4 runs (168 atoms): 666 to 1,757 s each on 16 vCPUs (AMD EPYC, Intel Xeon)."]}